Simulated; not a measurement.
{"film": "amorphous In–Ga–Zn oxide (In:Ga:Zn = 5:1:6)", "defect": "one added H", "method": "Plane-wave PAW DFT in VASP 6.6.1, with the potentials In_d, Ga_d_GW, Zn, O and H, at 450 eV, in a periodic amorphous cell of about 72 metal atoms, made self-consistent at the one k-point (¼, ¼, ¼). Each run begins with a rough one in PBEsol, which in a charged cell gives a BRMIX warning, as it starts from neutral atoms. Every run is a single point at a structure that r²SCAN relaxed in our DFT code, in a cell that a learned potential had quenched. A defect's structure is a minimum from a search about one site. It needn't be the lowest there, nor its charge the stable one. The cell has one defect for about 100 O, and a uniform background cancels any charge. Its O are matched to the perfect film's by the least movement, which also names any vacant site, and a distance from the defect is from the nearest of that site and its H. r²SCAN and LAK are meta-GGAs, and HSE06 is a screened hybrid. A shift is a core electron's binding energy, as XPS sees it, less its element's mean in the perfect cell. An initial-state shift has no hole, and is that of the depth of r²SCAN's 1s level, for the metals too. A shift with the hole comes from the cost in total energy of taking an electron from one atom's O 1s, In 3d, Ga 2p or Zn 2p shell and out of the cell, while the valence electrons relax, without spin, and the atoms and the other core electrons are held. That cost less the 1s level's depth is set against its mean over eight O, or two atoms of that metal, drawn at random from the perfect cell, and the difference is added to the initial-state shift. A defect's cell is aligned with the perfect one on the levels of the half of the atoms that lie furthest from the defect. The atoms described are any hydroxyl's O, the nearest metal to any H on metal and, where electrons are trapped, the nearby metal or pair of metals whose spheres gain most s electrons in r²SCAN. Beside an H, those must also match the metals that hold the electrons in our DFT code. If that leaves no O or no metal, the most changed one is added, which is that within 4 Å whose 1s level the defect moves most, up or down. In, Ga and Zn count as bonded to O within 2.65, 2.35 and 2.5 Å, and to H within 2.45, 2.2 and 2.25, and H to O within 1.3.", "film's_making": "The film is modelled by 7 cubic, periodic and stoichiometric cells of 162 atoms, with no surface and no hydrogen of their own. A learned potential cooled each from a melt, at 10 K/ps from 1,900 to 700 K, at no pressure. 1 more of this film's cells was dropped for beginning to crystallise. r²SCAN relaxed the cells to zero pressure, though a cube keeps a shear stress of about 1 GPa, and aged them: it put a vacancy (neutral, and +2) or a proton at each O, or a hydride beside each metal atom, relaxed, undid that and relaxed again, and kept any form that was over 0.04 eV lower with no O–O or metal–metal bond. A wider search can still find lower ones. A sputtered or ALD film isn't made so, and its structure may differ.", "known_errors": "An initial-state shift can have the wrong sign beside a defect: in our first 450 or so defects, r²SCAN's hole added 0.4 to 1.0 eV at a hydroxyl, and took 0.3 to 1.0 eV from a metal with trapped electrons, 0.2 ± 0.1 from a hydride's metal and 0.1 ± 0.2 from an O beside a vacancy. Beside a charged defect that was alone, with no free carriers, the shifts would be roughly 0.2 eV higher for each positive charge and lower for each negative one, which can be 100% of them, and that isn't added. The few drawn atoms leave the zero of the shifts with a hole unsure by about 0.04 eV, or 8% of a shift of 0.5 eV. In five defects' cells, a cutoff of 600 eV or four k-points moved r²SCAN's shifts by at most 0.01 eV, or 2% of their mean size. Between gases, such shifts were within about 5% of those of PySCF with all electrons, though each metal had only two or three gases. No larger cell was tried, and no second code has repeated a film.", "lab_check": "Against hydroxyls' measured O 1s shifts in eight crystalline hydroxides and oxyhydroxides, r²SCAN's were 14% (0.16 eV) off on average, mostly too small, which passes our bar of 25%. LAK's and HSE06's were 12% off. In amorphous InGaZnO₄, ZnGa₂O₄ and ZnAl₂O₄, seven separations of O 1s from a metal's line, less the same in that metal's own oxide, were 92% (0.23 eV) off in r²SCAN, which misses that bar, though the sources themselves scatter by 0.1 to 0.3 eV. The shifts of metal–metal bonds in GaSe and InSe had the right sign and were 33% too small, but are too few for a test. No shift at a vacancy or a hydride was checked.", "series": "XPS shifts: added H atoms in amorphous In–Ga–Zn oxide (In:Ga:Zn = 5:1:6)", "cell": {"name": "cell 5, site 156, from a search of the whole cell", "atoms_with_no_defect": "In30 Ga6 Zn36 O90", "side_Å": 12.78, "film's_density_g/cm³": 6.14}, "charge": "−1", "hydrogen_is": "a hydroxyl", "atoms_within_4_Å_of_the_defect_or_described_below,_by_their_numbers_in_this_cell,_xyz_in_Å": "H 162: 0.00 0.00 0.00; O 118: 0.03 0.41 0.88; O 94: -1.32 0.01 -1.38; In 3: -2.30 0.40 0.61; Zn 61: 0.41 0.21 -2.36; Zn 45: 0.35 2.41 0.24; In 8: 1.48 -0.63 1.97; O 131: 1.87 -0.91 -1.55; O 156: 1.10 1.98 -1.50; O 100: -1.58 2.41 -0.13; Zn 43: 2.67 0.80 -0.89; O 145: -2.04 -2.02 0.55; In 5: -1.48 -2.02 -1.75; O 103: 2.94 0.56 0.99; O 101: 1.23 -2.69 1.23; Zn 59: -1.71 2.06 -2.06; O 97: -0.10 -1.53 3.23; In 25: 2.15 -2.86 -0.63; O 142: 0.20 -3.28 -1.72; Zn 56: -1.85 -2.06 2.60; O 151: 1.11 3.29 1.73", "about_this_form": ["This form is a minimum in r²SCAN, but not in HSE06. Relaxing it in HSE06 in our DFT code led to another structure, with a move of 0.6 Å and a formation energy about 0.1 eV lower. All values here, HSE06's included, are at r²SCAN's structure.", "A wider search in r²SCAN has since found a lower form at this site and charge.", "Unlike most, this form came from a search of the whole cell, and its H lies within 3.5 Å of the site.", "In r²SCAN this form's highest filled level lies over the conduction edge or within 0.3 eV of it, so in a larger cell the band may take its electrons.", "Its H is bonded as at charge +1, and metals nearby trap the two further electrons. Except in Ga-rich films with no In, such forms nearly always lie over their site's form at +1 in HSE06, even with the Fermi level at the conduction edge."], "atoms": [{"line": "O 1s of atom 118", "is": "a hydroxyl's O", "neighbours_(and_how_many_O_each_metal_has)": "In at 2.09 Å (6 O), Zn at 2.12 Å (4 O), In at 2.34 Å (5 O); H at 0.975 Å", "from_the_defect_Å": 0.98, "in_the_perfect_film": "Zn at 1.98 Å (4 O), In at 2.03 Å (6 O), In at 2.06 Å (5 O)", "moved_from_there_Å": 0.42, "initial-state_shift_in_r²SCAN_eV": 0.76, "of_which_the_change_from_the_perfect_film_eV": 1.36, "shift_with_the_hole_eV": {"r²SCAN": 1.37, "LAK": 1.5, "HSE06": 1.28}}, {"line": "In 3d of atom 3", "is": "a metal with a share of the trapped electrons", "neighbours": "O at 2.25, 2.26, 2.34, 2.34 and 2.43 Å; nearest metal Zn at 2.97 Å", "from_the_defect_Å": 2.41, "in_the_perfect_film": "O at 2.06, 2.10, 2.12, 2.18 and 2.28 Å; nearest metal Zn at 3.11 Å", "moved_from_there_Å": 0.46, "s_electrons_gained_in_r²SCAN": 0.19, "initial-state_shift_in_r²SCAN_eV": 0.43, "of_which_the_change_from_the_perfect_film_eV": 0.12, "shift_with_the_hole_eV": {"r²SCAN": -0.73, "LAK": -0.73, "HSE06": -0.94}}], "other_atoms_within_4_Å": {"columns": "the atom (and its neighbours), its distance from the defect in Å, its initial-state shift in r²SCAN, and the change in that from the perfect film, in eV", "rows": ["O 94 (In2Zn2) 1.91 0.07 -0.01", "Zn 61 (4 O) 2.41 0.11 0.18", "Zn 45 (4 O) 2.45 -0.08 0.30", "In 8 (6 O) 2.54 -0.06 0.21", "O 131 (InZn3) 2.59 -0.10 0.03", "O 156 (Zn4) 2.72 -0.17 -0.03", "O 100 (InZn3) 2.89 0.08 -0.04", "Zn 43 (4 O) 2.92 -0.23 -0.06", "O 145 (In2GaZn, was InGaZn) 2.93 0.29 0.01", "In 5 (5 O) 3.05 0.34 0.17", "O 103 (In2Zn) 3.15 -0.08 -0.04", "O 101 (In2Zn) 3.20 -0.28 0.07", "Zn 59 (5 O) 3.38 0.04 -0.03", "O 97 (In3Zn) 3.58 -0.07 0.09", "In 25 (6 O) 3.63 -0.33 0.01", "O 142 (In3Zn) 3.71 0.16 0.18", "Zn 56 (4 O) 3.80 0.38 0.19", "O 151 (GaZn2) 3.88 0.13 0.13"]}, "initial-state_shifts_in_r²SCAN_of_the_cell's_89_O_other_than_a_hydroxyl's": {"mean_change_from_the_perfect_film_of_the_10_within_4_Å_eV": 0.04, "greatest_eV": {"here": 0.93, "at_the_same_sites_in_the_perfect_film": 0.98}, "number_over_+0.8_eV": {"here": 2, "at_the_same_sites_in_the_perfect_film": 3}}, "rough_addition_to_the_shifts_beside_the_defect_if_it_were_alone,_with_no_background_or_free_carriers,_as_a_point_charge_in_the_film's_calculated_static_permittivity_eV": -0.19, "mean_seconds_for_one_hole_on_16_vCPUs,_with_the_last_two_starting_from_r²SCAN's_orbitals": {"the start in PBEsol": 353, "r²SCAN": 556, "LAK": 692, "HSE06": 2973}, "run_times": ["r²SCAN ground state, with core levels and field gradients, in VASP, 2 runs (162 to 163 atoms): 487 to 504 s each on 16 vCPUs (AMD EPYC, Intel Xeon).", "single points with a core hole in r²SCAN, then LAK, then HSE06, in VASP, 2 runs (163 atoms): 4,438 to 4,713 s each on 16 vCPUs (AMD EPYC, Intel Xeon).", "LAK ground state, with core levels and field gradients, in VASP (163 atoms): 612 s on 16 vCPUs (AMD EPYC).", "HSE06 ground state, with core levels and field gradients, in VASP (163 atoms): 1,922 s on 16 vCPUs (Intel Xeon)."]}